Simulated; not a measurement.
{"material": "PbTiO₃/SrSnO₃ on PbTiO₃(001)", "family": "junctions of perovskite oxides", "design": {"substrate": "PbTiO3", "face": "001", "first": "PbTiO3", "second": "SrSnO3"}, "junction": "PbTiO₃/SrSnO₃ on PbTiO₃(001)", "structure": "perovskite", "substrate": "PbTiO₃", "face": "(001)", "method": {"program": "dft", "version": "0.2.0 for most permittivities and relaxations of superlattices", "settings": "PAW at 520 eV. Each layer is relaxed in r²SCAN as a strained bulk crystal. Its band edges are those of a dielectric-dependent hybrid, which is PBE0 with its share of exact exchange set once to the inverse of the layer's electronic permittivity in r²SCAN. r²SCAN adds the shifts from a finer k-mesh and from spin–orbit coupling. The potentials at the atoms of an r²SCAN superlattice line up the two layers, whose middles are held while the interfaces relax, and the barriers are the mean of its two interfaces'."}, "check_against_measurements": {"summary": "The barrier for holes was compared with five measured junctions (Schafranek et al., 2011; Treske et al., 2015; Baniecki et al., 2017; Kim et al., 2019; Hoffmann et al., 2026), which are too few for a verdict. Two of the five are photoemission values that their authors think 0.3 and 0.4 eV too small, and two more junctions were left out since laboratories disagree. Its mean error was 0.58 eV in a value, more than the measured values' mean size of 0.34 eV, and 0.43 eV in a change between two junctions, which beats predicting no change (0.73 eV) only through one of the five. Two barriers calculated as 1.1 eV were measured as 0.16 and 0.30 eV, and one calculated as −0.54 eV as 0.15 eV. HSE06, which hadn't been chosen beforehand, did better on the same five, with 0.37 eV in a value and 0.16 eV in a change. The barrier for electrons did worse than predicting no change, with a mean error of 1.2 eV on six junctions, whose values were derived from valence offsets and gaps, or from tunnelling fits that their authors call underestimates (Kim et al., 2017 and 2019; Cho et al., 2021). Alloys and the gaps are unchecked.", "properties": {"barrier for holes": {"bar": "missed, with too few cases, an error in a change of 0.43 eV, against a bar of 0.35 and 0.73 for predicting no change, and an error in a value of 0.58 eV, against a bar of 0.17", "least_change_taken_as_resolved": "0.75 eV"}}, "failed": {"barrier for electrons": "an error in a change of 0.83 eV, against a bar of 0.13 and 0.27 for predicting no change"}}, "warnings": "An alloy is one small ordered cell, the interfaces are undoped, and the atoms don't vibrate. Whether a layer could be grown, or would relax its strain, separate or take another structure, is untested. Each bulk layer keeps a centre of inversion, so a ferroelectric is calculated unpolarised. The superlattice's free planes can polarise. In five junctions with a titanate, barring their moves in the plane changed the r²SCAN line-up by up to 0.05 eV. Relaxed in the DFT code's r²SCAN, eleven alloys' lattice constants lay from 0.1% below to 0.8% above the interpolated ones, so an alloy's strains can be out by that much. Two B cations in equal amounts are in rock-salt order, whose gap may be far from a random alloy's. The layers share an AO plane at one interface and a BO₂ plane at the other, and the barriers are the mean of the two. Those planes leave no charge even where the cations' valences differ, so any electron gas is left out.", "definitions": "The barrier for electrons is the second layer's conduction edge less the first's, and that for holes is the first's valence edge less the second's. Of the four methods, the last is the result, and the only one that the check against measurements speaks of. The substrate only sets the lattice in the plane. Strain is positive under tension, against a lattice that in an alloy is interpolated linearly between calculated ones.", "barriers_from_the_first_layer_into_the_second_eV": {"r²SCAN": {"electrons": 0.157, "holes": 0.879}, "HSE06": {"electrons": -0.129, "holes": 1.297}, "dielectric-dependent hybrid": {"electrons": 0.264, "holes": 1.863}, "that hybrid with spin–orbit coupling": {"electrons": 0.307, "holes": 1.858}}, "calculated_alignment": "straddling (type I)", "layers": [{"material": "PbTiO₃", "is_an_ordered_model_of_an_alloy": false, "strains_along_the_cell_vectors_in_the_plane_percent": [0.0, 0.0], "principal_strains_in_the_plane_percent": [-0.0, -0.0], "strain_along_the_growth_percent": -0.04, "mean_bonds_A": {"Ti–O": 1.969}, "mean_B_O_B_angles_degrees": {"in the plane": 175.1, "across the plane": 173.2}, "electronic_permittivity_r2scan": 7.59, "share_of_exact_exchange": 0.132, "orbitals_of_the_edges_r2scan": {"valence": {"O 2p": 0.735, "Pb 6s": 0.264}, "conduction": {"Ti 3d": 0.999}}, "gap_eV": {"r²SCAN": 1.869, "HSE06": 2.681, "dielectric-dependent hybrid": 2.5, "that hybrid with spin–orbit coupling": 2.467}, "structure_before_relaxing_A": {"symbols": ["O", "O", "O", "O", "O", "O", "O", "O", "O", "O", "O", "O", "Ti", "Ti", "Ti", "Ti", "Pb", "Pb", "Pb", "Pb"], "cell": [[5.564, 0.0, 0.0], [0.0, 5.564, 0.0], [0.0, 0.0, 7.869]], "positions": [[1.2519, 1.5301, -0.196717], [4.0339, 1.2519, 0.196717], [1.5301, 4.3121, -0.196717], [4.3121, 4.0339, 0.196717], [0.278211, 0.0, 1.96725], [2.503789, 2.782, 1.96725], [1.2519, 1.5301, 4.131217], [4.0339, 1.2519, 3.737783], [1.5301, 4.3121, 4.131217], [4.3121, 4.0339, 3.737783], [-0.278211, 0.0, 5.90175], [3.060211, 2.782, 5.90175], [0.0, 0.0, 0.0], [2.782, 2.782, 0.0], [0.0, 0.0, 3.9345], [2.782, 2.782, 3.9345], [2.782, 0.0, 1.96725], [0.0, 2.782, 1.96725], [2.782, 0.0, 5.90175], [0.0, 2.782, 5.90175]]}, "structure_after_relaxing_A": {"symbols": ["O", "O", "O", "O", "O", "O", "O", "O", "O", "O", "O", "O", "Ti", "Ti", "Ti", "Ti", "Pb", "Pb", "Pb", "Pb"], "cell": [[5.564, 0.0, 0.0], [0.0, 5.564, 0.0], [0.0, 0.0, 7.865504]], "positions": [[1.386644, 1.395378, 7.780727], [4.168644, 1.386622, 0.084777], [1.395356, 4.177378, 7.780727], [4.177356, 4.168622, 0.084777], [0.11745, 0.000307, 1.966376], [2.66455, 2.782307, 1.966376], [1.386644, 1.395378, 4.017528], [4.168644, 1.386622, 3.847975], [1.395356, 4.177378, 4.017528], [4.177356, 4.168622, 3.847975], [5.44655, -0.000307, 5.899128], [2.89945, 2.781693, 5.899128], [-0.0, 0.0, 0.0], [2.782, 2.782, 0.0], [-0.0, 0.0, 3.932752], [2.782, 2.782, 3.932752], [2.786169, -0.000458, 1.966376], [-0.004169, 2.781542, 1.966376], [2.777831, 0.000458, 5.899128], [0.004169, 2.782458, 5.899128]]}}, {"material": "SrSnO₃", "is_an_ordered_model_of_an_alloy": false, "strains_along_the_cell_vectors_in_the_plane_percent": [-2.78, -2.78], "principal_strains_in_the_plane_percent": [-2.78, -2.78], "strain_along_the_growth_percent": 3.06, "mean_bonds_A": {"Sn–O": 2.042}, "mean_B_O_B_angles_degrees": {"in the plane": 153.7, "across the plane": 180.0}, "electronic_permittivity_r2scan": 3.92, "share_of_exact_exchange": 0.255, "orbitals_of_the_edges_r2scan": {"valence": {"O 2p": 0.986, "Sr 4p": 0.009}, "conduction": {"O 2s": 0.257, "O 2p": 0.146, "Sn 5s": 0.509, "Sr 4s": 0.007, "Sr 5s": 0.081}}, "gap_eV": {"r²SCAN": 2.905, "HSE06": 3.849, "dielectric-dependent hybrid": 4.627, "that hybrid with spin–orbit coupling": 4.632}, "structure_before_relaxing_A": {"symbols": ["O", "O", "O", "O", "O", "O", "O", "O", "O", "O", "O", "O", "Sn", "Sn", "Sn", "Sn", "Sr", "Sr", "Sr", "Sr"], "cell": [[5.564, 0.0, 0.0], [0.0, 5.564, 0.0], [0.0, 0.0, 8.231996]], "positions": [[1.2519, 1.5301, -0.205788], [4.0339, 1.2519, 0.205788], [1.5301, 4.3121, -0.205788], [4.3121, 4.0339, 0.205788], [0.278216, 0.0, 2.057999], [2.503784, 2.782, 2.057999], [1.5301, 1.2519, 4.321787], [4.3121, 1.5301, 3.91021], [1.2519, 4.0339, 4.321787], [4.0339, 4.3121, 3.91021], [-0.278216, 0.0, 6.173997], [3.060216, 2.782, 6.173997], [0.0, 0.0, 0.0], [2.782, 2.782, 0.0], [0.0, 0.0, 4.115998], [2.782, 2.782, 4.115998], [2.782, 0.0, 2.057999], [0.0, 2.782, 2.057999], [2.782, 0.0, 6.173997], [0.0, 2.782, 6.173997]]}, "structure_after_relaxing_A": {"symbols": ["O", "O", "O", "O", "O", "O", "O", "O", "O", "O", "O", "O", "Sn", "Sn", "Sn", "Sn", "Sr", "Sr", "Sr", "Sr"], "cell": [[5.564, 0.0, 0.0], [0.0, 5.564, 0.0], [0.0, -0.000252, 8.341601]], "positions": [[1.066436, 1.715319, 8.342431], [3.848436, 1.066429, -0.00083], [1.715564, 4.497319, 8.342431], [4.497564, 3.848429, -0.00083], [-0.000684, -6.3e-05, 2.0854], [2.782684, 2.781937, 2.0854], [1.715564, 1.066303, 4.16997], [4.497564, 1.715445, 4.171631], [1.066436, 3.848303, 4.16997], [3.848436, 4.497445, 4.171631], [5.564684, -0.000189, 6.256201], [2.781316, 2.781811, 6.256201], [-0.0, 0.0, -0.0], [2.782, 2.782, -0.0], [-0.0, -0.000126, 4.170801], [2.782, 2.781874, 4.170801], [2.781908, -6.3e-05, 2.0854], [9.2e-05, 2.781937, 2.0854], [2.782092, -0.000189, 6.256201], [-9.2e-05, 2.781811, 6.256201]]}}], "superlattice": {"thicknesses_A": {"PbTiO₃": 21.6, "SrSnO₃": 27.1}, "atoms_held": [1, 3, 6, 8, 11, 14, 17, 20, 23, 26, 29, 31, 34, 36, 39, 42, 45, 48, 51, 53, 56, 59, 63, 66, 70, 73, 76, 79, 82, 85, 89, 92, 95, 98, 102, 105, 108, 111, 115, 118], "structure_before_relaxing_A": {"symbols": ["O", "O", "O", "O", "O", "O", "O", "O", "O", "O", "O", "O", "O", "O", "O", "O", "O", "O", "O", "O", "O", "O", "O", "O", "O", "O", "O", "O", "O", "O", "O", "O", "O", "Ti", "Ti", "Ti", "Ti", "Ti", "Ti", "Ti", "Ti", "Ti", "Ti", "Ti", "Pb", "Pb", "Pb", "Pb", "Pb", "Pb", "Pb", "Pb", "Pb", "Pb", "Pb", "O", "O", "O", "O", "O", "O", "O", "O", "O", "O", "O", "O", "O", "O", "O", "O", "O", "O", "O", "O", "O", "O", "O", "O", "O", "O", "O", "O", "O", "O", "O", "O", "O", "O", "O", "O", "O", "O", "O", "Sn", "Sn", "Sn", "Sn", "Sn", "Sn", "Sn", "Sn", "Sn", "Sn", "Sn", "Sn", "Sn", "Sr", "Sr", "Sr", "Sr", "Sr", "Sr", "Sr", "Sr", "Sr", "Sr", "Sr", "Sr", "Sr"], "cell": [[5.564, 0.0, 0.0], [0.0, 5.564, 0.0], [0.0, -0.000819, 48.740339]], "positions": [[1.386644, 1.394559, 48.655562], [1.386644, 1.395378, 7.780727], [1.386644, 1.395378, 15.646231], [4.168644, 1.386622, 7.950281], [4.168644, 1.386622, 15.815785], [1.395356, 4.176559, 48.655562], [1.395356, 4.177378, 7.780727], [1.395356, 4.177378, 15.646231], [4.177356, 4.168622, 7.950281], [4.177356, 4.168622, 15.815785], [0.11745, 0.000307, 1.966376], [0.11745, 0.000307, 9.83188], [0.11745, 0.000307, 17.697384], [2.66455, 2.782307, 1.966376], [2.66455, 2.782307, 9.83188], [2.66455, 2.782307, 17.697384], [1.386644, 1.395378, 4.017528], [1.386644, 1.395378, 11.883032], [1.386644, 1.395378, 19.748536], [4.168644, 1.386622, 3.847975], [4.168644, 1.386622, 11.713479], [4.168644, 1.386622, 19.578983], [1.395356, 4.177378, 4.017528], [1.395356, 4.177378, 11.883032], [1.395356, 4.177378, 19.748536], [4.177356, 4.168622, 3.847975], [4.177356, 4.168622, 11.713479], [4.177356, 4.168622, 19.578983], [5.44655, 5.563693, 5.899128], [5.44655, 5.563693, 13.764632], [2.89945, 2.781693, 5.899128], [2.89945, 2.781693, 13.764632], [2.89945, 2.781693, 21.630136], [0.0, 0.0, 0.0], [0.0, 0.0, 7.865504], [0.0, 0.0, 15.731008], [2.782, 2.782, 7.865504], [2.782, 2.782, 15.731008], [0.0, 0.0, 3.932752], [0.0, 0.0, 11.798256], [0.0, 0.0, 19.66376], [2.782, 2.782, 3.932752], [2.782, 2.782, 11.798256], [2.782, 2.782, 19.66376], [2.786169, 5.563542, 1.966376], [2.786169, 5.563542, 9.83188], [2.786169, 5.563542, 17.697384], [5.559831, 2.781542, 1.966376], [5.559831, 2.781542, 9.83188], [5.559831, 2.781542, 17.697384], [2.777831, 0.000458, 5.899128], [2.777831, 0.000458, 13.764632], [0.004169, 2.782458, 5.899128], [0.004169, 2.782458, 13.764632], [0.004169, 2.782458, 21.630136], [1.066436, 1.715508, 23.716366], [1.066436, 1.715256, 32.057967], [1.066436, 1.715004, 40.399568], [3.848436, 1.066366, 23.714706], [3.848436, 1.066114, 32.056307], [3.848436, 1.065862, 40.397908], [3.848436, 1.06561, 48.739509], [1.715564, 4.497508, 23.716366], [1.715564, 4.497256, 32.057967], [1.715564, 4.497004, 40.399568], [4.497564, 3.848366, 23.714706], [4.497564, 3.848114, 32.056307], [4.497564, 3.847862, 40.397908], [4.497564, 3.84761, 48.739509], [5.563316, -0.000126, 25.800936], [5.563316, -0.000378, 34.142537], [5.563316, -0.00063, 42.484138], [2.782684, 2.781874, 25.800936], [2.782684, 2.781622, 34.142537], [2.782684, 2.78137, 42.484138], [1.715564, 1.06624, 27.885506], [1.715564, 1.065988, 36.227107], [1.715564, 1.065736, 44.568708], [4.497564, 1.715382, 27.887167], [4.497564, 1.71513, 36.228768], [4.497564, 1.714878, 44.570369], [1.066436, 3.84824, 27.885506], [1.066436, 3.847988, 36.227107], [1.066436, 3.847736, 44.568708], [3.848436, 4.497382, 27.887167], [3.848436, 4.49713, 36.228768], [3.848436, 4.496878, 44.570369], [0.000684, 0.0, 21.630136], [0.000684, -0.000252, 29.971737], [0.000684, -0.000504, 38.313338], [0.000684, -0.000756, 46.654939], [2.781316, 2.781748, 29.971737], [2.781316, 2.781496, 38.313338], [2.781316, 2.781244, 46.654939], [0.0, -6.3e-05, 23.715536], [0.0, -0.000315, 32.057137], [0.0, -0.000567, 40.398738], [2.782, 2.781937, 23.715536], [2.782, 2.781685, 32.057137], [2.782, 2.781433, 40.398738], [2.782, 2.782, -0.0], [0.0, -0.000189, 27.886337], [0.0, -0.000441, 36.227938], [0.0, -0.000693, 44.569539], [2.782, 2.781811, 27.886337], [2.782, 2.781559, 36.227938], [2.782, 2.781307, 44.569539], [2.781908, -0.000126, 25.800936], [2.781908, -0.000378, 34.142537], [2.781908, -0.00063, 42.484138], [9.2e-05, 2.781874, 25.800936], [9.2e-05, 2.781622, 34.142537], [9.2e-05, 2.78137, 42.484138], [2.782092, 0.0, 21.630136], [2.782092, -0.000252, 29.971737], [2.782092, -0.000504, 38.313338], [2.782092, -0.000756, 46.654939], [5.563908, 2.781748, 29.971737], [5.563908, 2.781496, 38.313338], [5.563908, 2.781244, 46.654939]]}, "structure_after_relaxing_A": {"symbols": ["O", "O", "O", "O", "O", "O", "O", "O", "O", "O", "O", "O", "O", "O", "O", "O", "O", "O", "O", "O", "O", "O", "O", "O", "O", "O", "O", "O", "O", "O", "O", "O", "O", "Ti", "Ti", "Ti", "Ti", "Ti", "Ti", "Ti", "Ti", "Ti", "Ti", "Ti", "Pb", "Pb", "Pb", "Pb", "Pb", "Pb", "Pb", "Pb", "Pb", "Pb", "Pb", "O", "O", "O", "O", "O", "O", "O", "O", "O", "O", "O", "O", "O", "O", "O", "O", "O", "O", "O", "O", "O", "O", "O", "O", "O", "O", "O", "O", "O", "O", "O", "O", "O", "O", "O", "O", "O", "O", "O", "Sn", "Sn", "Sn", "Sn", "Sn", "Sn", "Sn", "Sn", "Sn", "Sn", "Sn", "Sn", "Sn", "Sr", "Sr", "Sr", "Sr", "Sr", "Sr", "Sr", "Sr", "Sr", "Sr", "Sr", "Sr", "Sr"], "cell": [[5.564, 0.0, 0.0], [0.0, 5.564, 0.0], [0.0, -0.000819, 48.740339]], "positions": [[1.170965, 1.525427, 48.566439], [1.386644, 1.395378, 7.780727], [1.466508, 1.357035, 15.672498], [4.168644, 1.386622, 7.950281], [4.239087, 1.395605, 15.778364], [1.526466, 4.372897, 48.581961], [1.395356, 4.177378, 7.780727], [1.446555, 4.163863, 15.663837], [4.177356, 4.168622, 7.950281], [4.2382, 4.14924, 15.79563], [0.048125, -0.07693, 1.937252], [0.11745, 0.000307, 9.83188], [0.140806, -0.024805, 17.707095], [2.701346, 2.66175, 1.97316], [2.66455, 2.782307, 9.83188], [2.827269, 2.740081, 17.707068], [1.406931, 1.30924, 3.998923], [1.386644, 1.395378, 11.883032], [1.491488, 1.3315, 19.721938], [4.147246, 1.307431, 3.878292], [4.168644, 1.386622, 11.713479], [4.239076, 1.385832, 19.67182], [1.368014, 4.08834, 3.979952], [1.395356, 4.177378, 11.883032], [1.451, 4.163315, 19.718348], [4.183437, 4.093179, 3.860996], [4.177356, 4.168622, 11.713479], [4.22104, 4.168556, 19.640621], [5.457056, 5.480866, 5.89673], [5.44655, 5.563693, 13.764632], [2.87663, 2.718335, 5.895266], [2.89945, 2.781693, 13.764632], [2.913968, 2.796243, 21.645806], [0.015178, 0.023843, -0.125993], [0.0, 0.0, 7.865504], [-0.097601, 0.02533, 15.735554], [2.782, 2.782, 7.865504], [2.694147, 2.803506, 15.724441], [0.010333, 0.113769, 3.898872], [0.0, -0.0, 11.798256], [-0.085316, 0.038146, 19.684517], [2.791098, 2.883622, 3.944632], [2.782, 2.782, 11.798256], [2.671446, 2.808787, 19.682569], [2.82611, 5.720387, 1.976039], [2.786169, 5.563542, 9.83188], [2.588091, 5.650422, 17.704806], [5.57542, 2.992079, 1.961585], [5.559831, 2.781542, 9.83188], [5.337733, 2.873312, 17.707988], [2.800287, 0.151211, 5.906308], [2.777831, 0.000458, 13.764632], [0.016138, 2.95015, 5.903332], [0.004169, 2.782458, 13.764632], [-0.122051, 2.858486, 21.630887], [1.073462, 1.709298, 23.722654], [1.066436, 1.715256, 32.057967], [1.065402, 1.717937, 40.387709], [3.841769, 1.06192, 23.73839], [3.848436, 1.066114, 32.056307], [3.850181, 1.070415, 40.401167], [3.991197, 1.132548, 48.668006], [1.723995, 4.507584, 23.714776], [1.715564, 4.497256, 32.057967], [1.715548, 4.499278, 40.38874], [4.498584, 3.848135, 23.776831], [4.497564, 3.848114, 32.056307], [4.494284, 3.852631, 40.401985], [4.411116, 3.987218, 48.670824], [5.581844, 0.007426, 25.81337], [5.563316, -0.000378, 34.142537], [5.590027, 0.000496, 42.476674], [2.761508, 2.779268, 25.813585], [2.782684, 2.781622, 34.142537], [2.754759, 2.779603, 42.473928], [1.714123, 1.066656, 27.903471], [1.715564, 1.065988, 36.227107], [1.712202, 1.07056, 44.590484], [4.493985, 1.711615, 27.891723], [4.497564, 1.71513, 36.228768], [4.502633, 1.722611, 44.534156], [1.066684, 3.848323, 27.902384], [1.066436, 3.847988, 36.227107], [1.069055, 3.857014, 44.587637], [3.851106, 4.493673, 27.885769], [3.848436, 4.49713, 36.228768], [3.846292, 4.504297, 44.533283], [-0.026776, -0.063029, 21.645849], [-0.005018, -0.000536, 29.976329], [0.000684, -0.000504, 38.313338], [-0.062774, -0.004914, 46.654255], [2.786175, 2.784091, 29.976362], [2.781316, 2.781496, 38.313338], [2.841268, 2.781074, 46.611867], [-0.001796, 0.005474, 23.730974], [0.0, -0.000315, 32.057137], [0.00098, 0.002371, 40.395473], [2.774396, 2.784262, 23.731447], [2.782, 2.781685, 32.057137], [2.780154, 2.783947, 40.392639], [2.783136, 2.788747, -0.076755], [0.000689, -0.001354, 27.894939], [0.0, -0.000441, 36.227938], [-0.003857, 0.005385, 44.560238], [2.780758, 2.780856, 27.895048], [2.782, 2.781559, 36.227938], [2.784487, 2.785085, 44.548217], [2.779672, -0.000652, 25.810422], [2.781908, -0.000378, 34.142537], [2.775141, 0.008598, 42.477376], [0.004898, 2.77505, 25.822477], [9.2e-05, 2.781622, 34.142537], [0.005646, 2.791943, 42.477024], [2.744417, 0.025765, 21.597108], [2.783855, -0.003299, 29.975289], [2.782092, -0.000504, 38.313338], [2.786863, -0.001043, 46.658678], [5.562688, 2.778906, 29.976826], [5.563908, 2.781496, 38.313338], [5.560547, 2.796645, 46.656393]]}}, "run_times": ["r²SCAN relaxation of a strained layer in the DFT code, 4 runs (20 atoms): 33 to 41 s each on 16 vCPUs (AMD EPYC).", "r²SCAN bands and permittivity of a strained layer in the DFT code, 2 runs (20 atoms): 102 to 119 s each on 16 vCPUs (Intel Xeon).", "r²SCAN, HSE06, dielectric-dependent hybrid and spin–orbit levels of a strained layer in the DFT code, 2 runs (20 atoms): 115 to 152 s each on 16 vCPUs (AMD EPYC).", "r²SCAN relaxation of the superlattice (120 atoms): 279 s on 16 vCPUs (AMD EPYC)."]}